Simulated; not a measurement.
{"formula": "CaMnF4", "space_group": "P4/nbm", "property": "Bader charges", "method": {"name": "r²SCAN+U (U = 1.7 eV on Mn), with Bader's analysis of the density", "program": "our DFT code", "known_error": "In our tests on over 100 crystals, our DFT code's and VASP's mean charges of an element differed by 0.01 e in the median, and by about 0.3 e at most, in perchlorates, where our DFT code's match a calculation with all the electrons."}, "notes": ["A Bader charge is not an oxidation state: in a salt it's usually smaller, and in an alloy it also counts how the atoms share the space.", "Our own script averages the atoms' charges, and gives any maximum of the density on a bond between two like atoms of a non-metal or metalloid to those atoms.", "The remaining notes are on the crystal's structure and ground state.", "In our tests on five chlorides and bromides, the gap in r²SCAN with a U was up to 1.5 eV too narrow. We have tested no fluoride, whose gap may be several eV too narrow.", "r²SCAN+U can choose the wrong magnetic order, or give one to a crystal that really has none."], "caution": "The crystal's structure or ground state is in some doubt; see the notes after the results.", "structure": {"origin_choice": 2, "cell": {"a": 5.39, "c": 5.301}, "sites": [["Ca", "2a", 0.25, 0.25, 0], ["Mn", "2d", 0.75, 0.25, 0.5], ["F", "8m", 0.0399, 0.9601, 0.251]], "relaxed_in": "r²SCAN+U (U = 1.7 eV on Mn)", "starting_structure": "a calculated one from the Alexandria database"}, "values": {"mean_charges_e": {"Ca": 1.7, "Mn": 1.65, "F": -0.84}, "mean_basin_volumes_Å3": {"Ca": 11.1, "Mn": 10.4, "F": 13.9}}, "ground_state": {"method": "r²SCAN+U", "program": "our DFT code", "energy_above_hull_meV_per_atom": 13, "magnetic_order": "antiferromagnetic"}, "notes_on_the_results": {"notes": ["The remaining notes are on the crystal's structure and ground state.", "The crystal's relaxation moved far from the starting structure.", "The crystal's relaxation began in space group Pnc2 with 12 atoms in the primitive cell, and ended within 0.03 Å of the higher symmetry of space group P4/nbm."]}, "run_times": {"this_property": ["Our DFT code, r²SCAN+U single point with Bader charges (12 atoms, 250 k-points, spin-polarised): 38 s on 16 vCPUs (AMD EPYC)."]}}